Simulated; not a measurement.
{"formula": "C12H8Br2CuN2O5", "space_group": "P-1", "property": "band gap", "method": {"name": "HSE06, without phonons or spin–orbit coupling", "program": "dft", "known_error": "In our tests on nine magnetic oxides of copper, HSE06's gap was always wider than the measured one, by 1.4 eV on average."}, "notes": ["Excitations within a partly filled d shell can absorb light far below this gap.", "Coordinates of k are in the reciprocal axes of the conventional cell.", "The remaining notes are on the crystal's structure and ground state.", "r²SCAN binds monovalent Cu in oxides too weakly against divalent Cu and the metal, by about 0.1 eV for each Cu atom in our test against measurement. So it makes Cu₂O unstable against CuO and Cu, though the real one is stable.", "r²SCAN+rVV10 can choose the wrong magnetic order, or give one to a crystal that really has none."], "caution": "The crystal's structure or ground state is in some doubt; see the notes after the results.", "structure": {"cell": {"a": 6.765, "b": 8.934, "c": 11.436, "alpha": 87.28, "beta": 84.48, "gamma": 76}, "sites": [["N", "2i", 0.1168, 0.3037, 0.3347], ["N", "2i", 0.2585, 0.0631, 0.1259], ["H", "2i", 0.1068, 0.7938, 0.4079], ["H", "2i", 0.1521, 0.4727, 0.8981], ["H", "2i", 0.1506, 0.3254, 0.668], ["H", "2i", 0.2675, 0.5385, 0.7855], ["H", "2i", 0.2479, 0.8871, 0.874], ["H", "2i", 0.3761, 0.6522, 0.0007], ["H", "2i", 0.3877, 0.4317, 0.5227], ["H", "2i", 0.4448, 0.6929, 0.207], ["Cu", "2i", 0.133, 0.2984, 0.1616], ["C", "2i", -0.0055, 0.2459, 0.4123], ["C", "2i", -0.0026, 0.2545, 0.533], ["C", "2i", 0.1409, 0.3219, 0.574], ["C", "2i", 0.1668, 0.185, 0.9386], ["C", "2i", 0.232, 0.0409, 0.0128], ["C", "2i", 0.255, 0.3708, 0.3749], ["C", "2i", 0.2728, 0.8962, 0.9651], ["C", "2i", 0.2728, 0.3799, 0.4935], ["C", "2i", 0.3367, 0.9385, 0.1893], ["C", "2i", 0.3447, 0.7671, 0.0353], ["C", "2i", 0.3809, 0.7886, 0.1497], ["C", "2i", 0.3918, 0.4295, 0.2812], ["O", "2i", 0.1531, 0.5647, 0.8476], ["O", "2i", 0.1451, 0.3125, 0.9929], ["O", "2i", 0.1455, 0.1761, 0.8342], ["O", "2i", 0.3605, 0.4127, 0.176], ["O", "2i", 0.4745, 0.5104, 0.6862], ["Br", "2i", 0.1761, 0.8662, 0.6466], ["Br", "2i", 0.4069, 0.9626, 0.343]], "relaxed_in": "r²SCAN+rVV10", "starting_structure": "a measured one from the Crystallography Open Database"}, "values": {"band_gap_eV": 3.85, "gap_type": "indirect, but nearly direct", "valence_top_at": "zone-boundary point k = (0, 0, 0.5)", "conduction_bottom_at": "zone-boundary point k = (0.5, 0.5, 0)", "least_direct_gap_eV": 3.86, "least_direct_gap_at": "zone-boundary point k = (0, 0, 0.5)", "sizes_of_the_largest_moments_within_atomic_spheres_μB": {"Cu": 0.76}}, "ground_state": {"method": "r²SCAN+rVV10", "program": "dft", "energy_above_hull_meV_per_atom": 265, "band_gap_eV": 1.58, "magnetic_order": "antiferromagnetic", "kind_of_order_is_decided_in_this_method": false}, "notes_on_the_results": {"notes": ["The remaining notes are on the crystal's structure and ground state.", "Its volume ends 5% smaller than in the measured structure from which it began. The calculation leaves out thermal and zero-point expansion.", "The magnetic order is undecided, since the lowest states are too close to rank with confidence.", "The gap depends on the order: in r²SCAN+rVV10 and on the same k-points, another state, with a net moment of 1.0 μB per formula unit, has a gap that is 0.06 eV narrower."]}, "run_times": {"this_property": ["HSE06 single point with band energies (60 atoms, 12 k-points, bands at 6 k-points, spin-polarised): 98 s on 32 vCPUs (Intel Xeon)."]}}